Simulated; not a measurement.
{"formula": "YbSe", "space_group": "Fm-3m", "property": "the elastic constants, and the bulk, shear and Young's moduli", "method": {"name": "small strains, starting from the crystal as relaxed in r²SCAN+D3", "program": "our DFT code", "run_in": "r²SCAN+D3", "as_run": ["Our DFT code strained the relaxed crystal, in r²SCAN+D3."], "in_general": "The cell is strained slightly along each independent direction, its atoms are relaxed, and the elastic constants are read from the stresses, in the ground state's own method and magnetic order. The moduli are Hill's means for a dense polycrystal at 0 K. They say how a perfect crystal gives at first, and nothing of when it yields or breaks. Our DFT code, VASP or ABINIT gives the forces and stresses, and our own scripts fit the constants to them. Outside our DFT code they also relax the atoms, and they correct VASP's stress for its cutoff."}, "notes": ["Our DFT code strained the relaxed crystal, in r²SCAN+D3."], "values": {"bulk_modulus_in_GPa": 59, "shear_modulus_in_GPa": 46, "Young's_modulus_in_GPa": 110}, "structure": {"cell": {"a": 5.779}, "sites": [["Yb", "4a", 0, 0, 0], ["Se", "4b", 0.5, 0.5, 0.5]], "relaxed_in": "r²SCAN+D3", "starting_structure": "a measured one from the Crystallography Open Database"}, "notes_on_the_results": {"notes": ["Elastic constants in GPa (atoms relaxed under strains of about 2%): C₁₁ = 160, C₁₂ = 9.0, C₄₄ = 33.0.", "A polycrystal, by Hill's mean: bulk modulus 59.3 GPa, shear modulus 46.3 GPa, Young's modulus 110 GPa, Poisson's ratio 0.19."]}, "run_times": {"this_calculation": ["Our DFT code, r²SCAN+D3 relaxation in a fixed cell for the elastic constants, 2 runs (2 atoms, 20×20×20 k-mesh, 1 step): 27 to 29 s each on 16 vCPUs (Intel Xeon)."]}}